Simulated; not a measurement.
{"formula": "CuAuGa2S4", "space_group": "I-4", "property": "orbital make-up of the electronic states", "method": {"name": "r²SCAN, with Löwdin's projections of the states", "program": "our DFT code", "known_error": "In our tests on 61 crystals, our DFT code and VASP agreed within 0.05 eV on a centre and 1 point on a share nine times in ten, but another choice of orbitals often changes a share by 10 to 60% of itself, and typically moves a centre by 0.1 eV, or by 0.3 for an early metal's d and 0.7 for a metal's p."}, "notes": ["Our DFT code projects the states on free atoms' orbitals, made orthogonal by Löwdin's method, and our own script averages over energy, so counts and shares are approximate.", "A shell's centre is the mean energy of the middle 80% of its filled states, over all its element's atoms, and its marks are the means around their 10% and 90% points. Its count includes its share of the bonds, so a formally empty shell has one too.", "Energies are from the valence-band top, and states are counted down to −12 eV, or −17 for Ga 4s, Ga 4p and S 3p. A shell may have gaps between its marks, so its centre is a mean and needn't be a level. Weight in a distant band can pull a mark far out, and the centre too.", "The shares of the highest filled and the lowest empty state are means over any states that are degenerate with them. Those within 0.3 eV can differ, since a flatter band nearby can outweigh that state.", "These states are calculated without spin–orbit coupling, which would split Au 5d.", "The remaining notes are on the crystal's structure and ground state.", "r²SCAN puts Cu's and Ag's filled d levels too high, so such a compound's gap is typically 0.6 to 1.1 eV too narrow, and can close."], "caution": "Some of these results are doubtful; see the notes after them.", "values": {"filled_shells": {"Cu 3d": {"electrons_per_atom": 9.8, "centre_eV": -1.63, "lower_mark_eV": -3.7, "upper_mark_eV": -0.6}, "Au 5d": {"electrons_per_atom": 9.7, "centre_eV": -3.3, "lower_mark_eV": -5.2, "upper_mark_eV": -1.2}, "Ga 4s": {"electrons_per_atom": 1.0, "centre_eV": -8.56, "lower_mark_eV": -14.7, "upper_mark_eV": -4.1}, "Ga 4p": {"electrons_per_atom": 1.7, "centre_eV": null, "lower_mark_eV": null, "upper_mark_eV": -2.2}, "S 3p": {"electrons_per_atom": 4.7, "centre_eV": -4.18, "lower_mark_eV": -6.8, "upper_mark_eV": -1.0}}, "shares_within_0.3_eV_of_the_valence_band_top_percent": {"S 3p": 46, "Cu 3d": 35, "Au 5d": 13, "Ga 4p": 2, "the rest": 3}, "shares_within_0.3_eV_of_the_conduction_band_bottom_percent": {"Ga 4s": 28, "S 3p": 14, "Cu 3d": 2, "Au 5d": 1, "the rest": 55}, "shares_of_the_highest_filled_state_percent": {"S 3p": 48, "Cu 3d": 36, "Au 5d": 11, "Ga 4p": 2, "the rest": 3}, "shares_of_the_lowest_empty_state_percent": {"Ga 4s": 30, "S 3p": 6, "the rest": 63}}, "structure": {"cell": {"a": 5.471, "c": 10.604}, "sites": [["Cu", "2a", 0, 0, 0], ["Au", "2c", 0, 0.5, 0.25], ["Ga", "2b", 0, 0, 0.5], ["Ga", "2d", 0, 0.5, 0.75], ["S", "8g", 0.2348, 0.2662, 0.882]], "relaxed_in": "r²SCAN", "starting_structure": "a calculated one from the Open Quantum Materials Database"}, "ground_state": {"method": "r²SCAN", "program": "our DFT code", "energy_above_hull_meV_per_atom": 60, "magnetic_order": "none"}, "notes_on_the_results": {"notes": ["Part of Ga 4p lies far down, among the s bands, which pull its lower mark down to −14.2 eV, and can pull its centre too, which comes out at −7.17 eV, so neither is given as a value.", "The rest of the states lies in shells that aren't named, such as most elements' outer s, or in no orbital, as between the atoms. At the conduction-band bottom it is so large that the named shells are a poor description. Most metals' empty p shells aren't projected on, so their neighbours' counts and shares take in part of that weight."]}, "run_times": {"this_property": ["Our DFT code, r²SCAN single point with density of states (8 atoms, 6×6×6 k-mesh, 12×12×12 k-mesh for the density of states): 23 s on 16 vCPUs (AMD EPYC)."]}}